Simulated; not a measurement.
{"subject": "ZnO with Ga on 2.78% of the Zn sites (1.2×10²¹ cm⁻³)", "series": ["Dopants on 2.78% of the Zn sites of ZnO (1.2×10²¹ cm⁻³)", "Ga on Zn in ZnO"], "host": {"name": "ZnO", "space_group": "P6_3mc", "conventional_vectors_ang": {"a": [3.235, 0.0, 0.0], "b": [-1.618, 2.802, 0.0], "c": [0.0, 0.0, 5.212]}, "about": "Its lattice was relaxed beforehand in our DFT code, with r²SCAN.", "conduction_edge_at": "Γ", "valence_edge_at": "Γ"}, "cell": {"about": "One neutral dopant in a periodic cell with the undoped lattice, so the dopants form an ordered array, all of them substitutional, with no pairs, clusters or compensating defects. It doesn't show whether so much can be dissolved, or how much of it would be active in a real sample. In particular, one neutral dopant can't form a negative DX centre by taking another's electron.", "formula": "Zn35O36Ga", "nearest_dopants_apart_ang": 9.7, "vectors_ang": [[9.706, 0.0, 0.0], [4.853, 8.406, 0.0], [0.0, 0.0, 10.423]]}, "structure": {"method": "r²SCAN in VASP 6.6.1 (our patched build), on a k-mesh of 3×3×3, through Γ, with our own optimiser. PBEsol first relaxed 6 starts with no symmetry in a cell of 72 atoms: the dopant on its site, with its neighbours moved out or in, with a bond broken in either of two ways, and shaken. r²SCAN then relaxed the lowest few there, each with the symmetry that it nearly had, and the best once more with no symmetry and a bond stretched. A form with less symmetry is taken only if it's lower by about 0.03 eV. In r²SCAN, a dopant whose valence differs from the replaced atom's began with a moment, and unless one is given lost it, or was lower without it. A hybrid's own relaxation, which wasn't run, might trap a carrier that this leaves free.", "site": "Zn site, beside 4 O", "point_group": "3m", "keeps_the_site's_symmetry": true, "dopant's_move_ang": 0.0, "bonds_ang": ["O 1.876", "O 1.876", "O 1.876", "O 1.879"], "the_replaced_atom's_bonds_ang": ["O 1.971", "O 1.971", "O 1.971", "O 1.978"], "atoms_near_the_dopant_ang": ["Ga 0.000 0.000 0.000", "O -1.540 -0.889 -0.597", "O 0.000 1.778 -0.597", "O 1.540 -0.889 -0.597", "O 0.000 0.000 1.879", "O 0.000 0.000 -3.210", "Zn -1.636 -0.944 2.620", "Zn 0.000 1.889 2.620", "Zn 1.636 -0.944 2.620", "Zn -1.624 -0.937 -2.632", "Zn 0.000 1.875 -2.632", "Zn 1.624 -0.937 -2.632", "Zn 1.637 2.814 0.005", "Zn -1.619 -2.825 0.005", "Zn 3.256 0.011 0.005", "Zn 1.619 -2.825 0.005", "Zn -3.256 0.011 0.005", "Zn -1.638 2.814 0.005", "O 3.230 1.865 -0.635", "O 0.000 -3.729 -0.635", "O -3.230 1.865 -0.635", "O 1.615 2.797 1.972", "O -1.615 -2.797 1.972", "O 3.230 0.000 1.972", "O 1.615 -2.797 1.972", "O -3.230 0.000 1.972", "O -1.615 2.797 1.972"]}, "lattice_strain": {"method": "r²SCAN in VASP 6.6.1 (our patched build): the doped cell's stress, less the undoped cell's and corrected for the plane waves' cutoff and the forces left on its atoms, over the host's stiffness. This is the strain that would free the cell, to first order, averaged over the dopant's orientations. It includes the free carriers' own effect. The bands below are at the undoped lattice, and the gap's further change is the undoped host's under this strain, in r²SCAN.", "known_error": "Against measured lattices, for 17 dopants in Si, Ge, diamond, GaAs, GaSb and two oxides, the median error in the strain over the dopants' density was 0.25 Å³, or 9%, with every sign right, which passed our check. In those oxides, Nb's in SrTiO₃ was 1% too large, and Sn's in In₂O₃ 37% too small. It has no layered host.", "mean_linear_strain_percent": 0.105, "by_axis_percent": {"across c": 0.06, "along c": 0.195}, "linear_strain_over_the_dopants'_density_ang3": 0.89, "gap's_further_change_eV": -0.006}, "bands": {"method": "Each method is a self-consistent run in VASP 6.6.1 (our patched build) on the structure above, with a Gaussian smearing of 0.08 eV and no spin–orbit coupling. Our own script unfolds its orbitals by projecting them on the host's Bloch states. A doped cell's band edge is where most of the weight of the host's edge state has gone, so the dopant's own states may lie in the gap beyond it. Where the dopant splits degenerate states, an edge or valley is the mean of those that fold onto one k-point of the cell. Changes are from the same cell with no dopant, and an edge's own shift is against the mean potential at the cores of the host's atoms beyond the dopant's neighbours. A share on an atom is that of the weight within all the atoms' spheres. Carriers count as free where over half of their orbital (or 35%, if that gives a whole number of them) lies on the host's few states nearest the edge, or nearly all on its nearest dozen, and the edge itself holds some. Two filled orbitals that share one such state evenly count as one. The plane waves reach 430 eV, with the PAW files Ga_d_GW, O_GW and Zn_GW. The undoped host's Fermi surface for that many carriers comes from fine k-meshes of its primitive cell, in the same method, at 0 K, and gives the rigid bands' values. The unfolded band's shift and slope at one pair of k-points then give the values with the dopant, and those with the same carriers in a uniform background in its place. Those points lie away from the array's Bragg planes, on HSE06's surface for the nearest of 0.5, 1, 2 or 3 carriers in the cell. An ordered array also slows an orbital just by mixing in the host's states that it folds nearby, as a random alloy wouldn't. So the slope is divided by that which the same mixture of up to 14 of the nearest would have in the rigid bands. The Fermi level and the edges keep the array's repulsion between those states, except among nearly level ones, whose mean is taken. The optical mass is ne²/ε₀ωp², with ωp unscreened, so a measured plasma edge lies lower by about √ε∞. It has no enhancement by phonons. None of these functionals has the carriers' dynamical screening, which narrows a real doped crystal's gap, and only the hybrid has part of their exchange. The absorption edge is the lowest vertical transition that the carriers don't block, whether or not it's allowed, with no excitons or band tails. The band that holds no carriers is taken to shift as its edge does. The array folds host states near the conduction edge onto each other, and the dopant's self-consistent potential mixes them. The scattering potential is the root-mean-square matrix element between those that first become nearly level, about 1.05 eV from the edge and 0.60 Å⁻¹ apart, times the cell's volume. Where a second band is nearly level at the same wavevector, the mean includes the element with it too, which may be zero by symmetry. In the Born approximation the rate of scattering between them goes as its square. It isn't a mobility, and says nothing of scattering between other states. It's left out where the dopant mixes them strongly with further levels.", "known_error": "The masses missed our check against measured plasma energies: for 10 pairs of host and dopant, HSE06's median error was 32%, and the meta-GGAs' 19 to 34%. In HSE06, Mo in In₂O₃ got no mass, and counts as a miss. P in Ge was within 1%, Sn in In₂O₃ about 10% too light, C in GaAs 45% too heavy, and Nb in SrTiO₃ 65% too light. Two labs' masses for Al in ZnO themselves differ by a factor of 1.8. The rise of the absorption edge, or of the Fermi level over the valence edge, missed our check: for 10 donors in oxides and GaN, HSE06's was always above the measured one, by a median of 0.24 eV, or 82%, and the meta-GGAs' by 0.23 to 0.29 eV. It had the right order in 39 of the 41 pairs of one lab's samples that differ by over 0.05 eV. The gap's narrowing by carriers missed our check: for Si in β-Ga₂O₃ and Zn in GaAs, HSE06 gave only about 12% of that inferred from measurements, and the meta-GGAs about 5%. In our tests on F in ZnO and Al in Si, a cutoff of 620 eV with finer grids moved the meta-GGAs' change of gap, Fermi level and mass by at most 1%. For Al in 54 atoms of Si, a finer k-mesh moved HSE06's by 3%, 1% and under 1%. The array's shape matters. For 147 dopants in two shapes of cell, scaled to one concentration, r²SCAN's change of gap differed by a median of 0.012 eV (28% of it), and for one in ten by over 0.04 eV, or more than its own size. Between two shapes of cell, for 120 donors and acceptors in r²SCAN, the dopant's effect on the Fermi level differed by a median of 0.006 eV (2% of its depth), and for one in ten by over 0.04 eV (9%). Its effect on the mass differed by under 4% of the mass for nine in ten.", "HSE06, a screened hybrid": {"k_mesh": "2×2×2, shifted off Γ", "spin": "It was run without spin.", "outcome": "Each dopant gives 1 free electron to the host's conduction band, or 1.2×10²¹ cm⁻³.", "undoped_gap_eV": 2.514, "gap_change_eV": -0.174, "conduction_edge": {"shift_eV": -0.205, "weight_kept_percent": 99, "on_the_dopant_percent": 2.4}, "valence_edge": {"shift_eV": -0.032, "weight_kept_percent": 92, "on_the_dopant_percent": 0.1}, "free_electrons": {"with_the_dopant": {"fermi_level_above_the_conduction_edge_eV": 1.209, "fermi_level_above_the_valence_edge_eV": 3.549, "absorption_edge's_rise_eV": 1.176, "optical_mass_in_electron_masses": 0.436, "unscreened_plasma_energy_eV": 1.93}, "undoped_in_a_uniform_background": {"gap_change_eV": -0.136, "fermi_level_above_the_conduction_edge_eV": 1.214, "absorption_edge's_rise_eV": 1.219, "optical_mass_in_electron_masses": 0.437, "unscreened_plasma_energy_eV": 1.93}, "undoped_with_rigid_bands": {"fermi_level_above_the_conduction_edge_eV": 1.175, "absorption_edge's_rise_eV": 1.316, "optical_mass_in_electron_masses": 0.447, "optical_mass_by_axis": {"across c": 0.453, "along c": 0.435}, "unscreened_plasma_energy_eV": 1.9, "states_at_the_fermi_level_per_eV_cm3": 1.9e+21}}, "band_at_the_fermi_surface": {"slope_over_the_undoped_band's": 1.02, "with_only_the_seven_nearest_put_down_to_the_array": 1.02, "with_the_array's_own_slowing": 1.02, "weight_kept_percent": 98, "on_the_dopant_percent": 2.3, "mostly_in_its_shell": "s", "on_the_replaced_atom_when_undoped_percent": 1.3}, "scattering_potential_for_electrons_eV_ang3": 54.0}, "r²SCAN, a meta-GGA": {"k_mesh": "4×4×4, shifted off Γ", "spin": "It was run without spin.", "outcome": "Each dopant gives 1 free electron to the host's conduction band, or 1.2×10²¹ cm⁻³.", "undoped_gap_eV": 1.232, "gap_change_eV": -0.065, "conduction_edge": {"shift_eV": -0.094, "weight_kept_percent": 99, "on_the_dopant_percent": 2.4}, "valence_edge": {"shift_eV": -0.029, "weight_kept_percent": 92, "on_the_dopant_percent": 0.1}, "free_electrons": {"with_the_dopant": {"fermi_level_above_the_conduction_edge_eV": 1.218, "fermi_level_above_the_valence_edge_eV": 2.385, "absorption_edge's_rise_eV": 1.287, "optical_mass_in_electron_masses": 0.469, "unscreened_plasma_energy_eV": 1.86}, "undoped_in_a_uniform_background": {"gap_change_eV": -0.025, "fermi_level_above_the_conduction_edge_eV": 1.222, "absorption_edge's_rise_eV": 1.332, "optical_mass_in_electron_masses": 0.469, "unscreened_plasma_energy_eV": 1.86}, "undoped_with_rigid_bands": {"fermi_level_above_the_conduction_edge_eV": 1.216, "absorption_edge's_rise_eV": 1.35, "optical_mass_in_electron_masses": 0.47, "optical_mass_by_axis": {"across c": 0.477, "along c": 0.457}, "unscreened_plasma_energy_eV": 1.86, "states_at_the_fermi_level_per_eV_cm3": 2e+21}, "rigid_bands'_change_with_spin_orbit_coupling": {"fermi_level's_depth_eV": 0.001, "optical_mass_percent": 0}}, "band_at_the_fermi_surface": {"slope_over_the_undoped_band's": 1.0, "with_only_the_seven_nearest_put_down_to_the_array": 1.0, "with_the_array's_own_slowing": 0.99, "weight_kept_percent": 98, "on_the_dopant_percent": 2.1, "mostly_in_its_shell": "s", "on_the_replaced_atom_when_undoped_percent": 1.2}, "scattering_potential_for_electrons_eV_ang3": 40.0}, "TASK, a meta-GGA made for band gaps": {"k_mesh": "4×4×4, shifted off Γ", "spin": "It was run without spin.", "outcome": "Each dopant gives 1 free electron to the host's conduction band, or 1.2×10²¹ cm⁻³.", "undoped_gap_eV": 2.069, "gap_change_eV": -0.108, "conduction_edge": {"shift_eV": -0.134, "weight_kept_percent": 99, "on_the_dopant_percent": 2.7}, "valence_edge": {"shift_eV": -0.027, "weight_kept_percent": 92, "on_the_dopant_percent": 0.1}, "free_electrons": {"with_the_dopant": {"fermi_level_above_the_conduction_edge_eV": 1.143, "fermi_level_above_the_valence_edge_eV": 3.104, "absorption_edge's_rise_eV": 1.173, "optical_mass_in_electron_masses": 0.459, "unscreened_plasma_energy_eV": 1.88}, "undoped_in_a_uniform_background": {"gap_change_eV": -0.068, "fermi_level_above_the_conduction_edge_eV": 1.15, "absorption_edge's_rise_eV": 1.22, "optical_mass_in_electron_masses": 0.458, "unscreened_plasma_energy_eV": 1.88}, "undoped_with_rigid_bands": {"fermi_level_above_the_conduction_edge_eV": 1.139, "absorption_edge's_rise_eV": 1.277, "optical_mass_in_electron_masses": 0.46, "optical_mass_by_axis": {"across c": 0.467, "along c": 0.446}, "unscreened_plasma_energy_eV": 1.88, "states_at_the_fermi_level_per_eV_cm3": 2e+21}}, "band_at_the_fermi_surface": {"slope_over_the_undoped_band's": 1.0, "with_only_the_seven_nearest_put_down_to_the_array": 1.0, "with_the_array's_own_slowing": 0.99, "weight_kept_percent": 98, "on_the_dopant_percent": 2.6, "mostly_in_its_shell": "s", "on_the_replaced_atom_when_undoped_percent": 1.2}, "scattering_potential_for_electrons_eV_ang3": 50.0}, "LAK, a meta-GGA made for gaps and bonding": {"k_mesh": "4×4×4, shifted off Γ", "spin": "It was run without spin.", "outcome": "Each dopant gives 1 free electron to the host's conduction band, or 1.2×10²¹ cm⁻³.", "undoped_gap_eV": 1.465, "gap_change_eV": -0.057, "conduction_edge": {"shift_eV": -0.085, "weight_kept_percent": 99, "on_the_dopant_percent": 2.5}, "valence_edge": {"shift_eV": -0.029, "weight_kept_percent": 92, "on_the_dopant_percent": 0.1}, "free_electrons": {"with_the_dopant": {"fermi_level_above_the_conduction_edge_eV": 1.181, "fermi_level_above_the_valence_edge_eV": 2.589, "absorption_edge's_rise_eV": 1.257, "optical_mass_in_electron_masses": 0.469, "unscreened_plasma_energy_eV": 1.86}, "undoped_in_a_uniform_background": {"gap_change_eV": -0.009, "fermi_level_above_the_conduction_edge_eV": 1.185, "absorption_edge's_rise_eV": 1.309, "optical_mass_in_electron_masses": 0.469, "unscreened_plasma_energy_eV": 1.86}, "undoped_with_rigid_bands": {"fermi_level_above_the_conduction_edge_eV": 1.181, "absorption_edge's_rise_eV": 1.315, "optical_mass_in_electron_masses": 0.469, "optical_mass_by_axis": {"across c": 0.475, "along c": 0.458}, "unscreened_plasma_energy_eV": 1.86, "states_at_the_fermi_level_per_eV_cm3": 2e+21}}, "band_at_the_fermi_surface": {"slope_over_the_undoped_band's": 1.0, "with_only_the_seven_nearest_put_down_to_the_array": 1.0, "with_the_array's_own_slowing": 0.99, "weight_kept_percent": 98, "on_the_dopant_percent": 2.2, "mostly_in_its_shell": "s", "on_the_replaced_atom_when_undoped_percent": 1.2}, "scattering_potential_for_electrons_eV_ang3": 44.0}, "agreement": "The methods agree on the number of free carriers. At the undoped lattice the gap narrows in HSE06, r²SCAN, TASK and LAK. Against the rigid bands', the optical mass changes by no more than 8% in HSE06, r²SCAN, TASK and LAK."}, "repeat_in_a_second_code": {"method": "This case was drawn to be run in PBEsol in both VASP and Quantum ESPRESSO 7.5 (PseudoDojo's norm-conserving potentials, at 90 Ry), on the same structure and k-points. That tests the programs and potentials, and not the functional or our unfolding, since both take VASP's weights. Nor are these strains predictions, as the atoms aren't at rest in PBEsol.", "gap_change_eV": {"VASP": -0.06, "Quantum ESPRESSO": -0.06, "difference_percent": 0}, "conduction_band's_slope_over_the_undoped_one's": {"VASP": 1.0, "Quantum ESPRESSO": 1.0, "difference_percent": 0}, "scattering_potential_for_electrons_eV_ang3": {"VASP": 33, "Quantum ESPRESSO": 33, "difference_percent": 0}, "linear_strain_over_the_dopants'_density_ang3": {"VASP": 0.82, "Quantum ESPRESSO": 0.85, "difference_percent": 4}}, "run_times": ["PBEsol bands of the doped cell in Quantum ESPRESSO (72 atoms): 1,620 s on 32 vCPUs (Intel Xeon).", "PBEsol bands of the undoped cell in Quantum ESPRESSO (72 atoms): 1,596 s on 32 vCPUs (AMD EPYC)."]}